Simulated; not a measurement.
{"formula": "Cs3Ac3PuO8", "space_group": "R-3m", "property": "orbital make-up of the electronic states", "method": {"name": "r²SCAN+U (U = 1 eV on Pu), with Löwdin's projections of the states", "program": "dft", "known_error": "We haven't tested it with a U on an f shell, and without a U another choice of orbitals often changes a share by 10 to 60% of itself, and typically moves a centre by 0.1 eV, or by 0.3 for an early metal's d and 0.7 for a metal's p."}, "notes": ["The DFT code projects the states on free atoms' orbitals, made orthogonal by Löwdin's method, and our own script averages over energy, so counts and shares are approximate.", "A shell's centre is the mean energy of the middle 80% of its filled states, over all its element's atoms, and its marks are the means around their 10% and 90% points. Its count includes its share of the bonds, so a formally empty shell has one too.", "What a shell has below the lowest energy that is counted, as in the 2s bands of N, O and F, is left out, so its count can be short.", "Energies are from the valence-band top, and states are counted down to −12 eV, or −17 for Cs 5p. A shell may have gaps between its marks, so its centre is a mean and needn't be a level. Weight in a distant band can pull a mark far out, and the centre too.", "The U lowers the filled states of the shell that it acts on and raises the empty ones, so these figures depend on its size.", "In reality the 5f states of Pu are much changed by spin–orbit coupling and by correlation, which are left out, so their figures are only a rough guide.", "The shares of the highest filled and the lowest empty state are means over any states that are degenerate with them. Those within 0.3 eV can differ, since a flatter band nearby can outweigh that state.", "The rest of the states lies in shells that aren't named, such as most elements' outer s, or in no orbital, as between the atoms. Most metals' empty p shells aren't projected on, so their neighbours' counts and shares take in part of that weight.", "The empty d shell of Cs isn't projected on, so the other atoms' shares take in part of that weight.", "The d shells of Ac and Pu are wide enough to take in part of the neighbours' states, so their weight in the filled states can be too high.", "The f shell of Ac is empty in the free atom, so its count is mixed in from other states, and its weight in the filled states depends much on the projection.", "These states are calculated without spin–orbit coupling, which would split Cs 5p.", "The remaining notes are on the crystal's structure and ground state.", "r²SCAN+U can choose the wrong magnetic order, or give one to a crystal that really has none."], "caution": "The crystal's structure or ground state is in some doubt; see the notes after the results.", "values": {"filled_shells": {"Cs 5p": {"electrons_per_atom": 5.9, "centre_eV": -8.79, "lower_mark_eV": -9.5, "upper_mark_eV": -8.3}, "Ac 6d": {"electrons_per_atom": 1.1, "centre_eV": -2.51, "lower_mark_eV": -4.0, "upper_mark_eV": -1.5}, "Ac 5f": {"electrons_per_atom": 0.4, "centre_eV": -1.95, "lower_mark_eV": -4.0, "upper_mark_eV": -1.2}, "Pu 6d": {"electrons_per_atom": 1.4, "centre_eV": -2.77, "lower_mark_eV": -4.4, "upper_mark_eV": -1.8}, "Pu 5f": {"electrons_per_atom": 4.8, "centre_eV": -1.28, "lower_mark_eV": -2.7, "upper_mark_eV": -0.2}, "O 2p": {"electrons_per_atom": 4.8, "centre_eV": -2.08, "lower_mark_eV": -3.1, "upper_mark_eV": -1.2}}, "shares_within_0.3_eV_of_the_valence_band_top_percent": {"Pu 5f": 47, "O 2p": 44, "Ac 6d": 2, "Ac 5f": 2, "the rest": 5}, "shares_within_0.3_eV_of_the_conduction_band_bottom_percent": {"Pu 5f": 85, "O 2p": 6, "Ac 6d": 4, "Ac 5f": 1, "the rest": 4}, "shares_of_the_highest_filled_state_percent": {"O 2p": 52, "Pu 5f": 41, "Ac 5f": 3, "the rest": 5}, "shares_of_the_lowest_empty_state_percent": {"Pu 5f": 84, "Ac 6d": 7, "O 2p": 3, "Ac 5f": 1, "the rest": 5}, "other_spins_edge_below_the_valence_band_top_eV": 0.96, "other_spins_edge_above_the_conduction_band_bottom_eV": 0.41, "top_and_bottom_have_opposite_spins": false}, "structure": {"cell": {"a": 7.625, "c": 20.914}, "sites": [["Cs", "9d", 0.5, 0, 0.5], ["Ac", "9e", 0.5, 0, 0], ["Pu", "3a", 0, 0, 0], ["O", "6c", 0, 0, 0.2758], ["O", "18h", 0.1514, 0.8486, 0.0527]], "relaxed_in": "r²SCAN+U (U = 1 eV on Pu)", "starting_structure": "a calculated one from the Alexandria database"}, "ground_state": {"method": "r²SCAN+U", "program": "dft", "energy_above_hull_meV_per_atom": 29, "magnetic_order": "ferromagnetic", "kind_of_order_is_decided_in_this_method": false}, "notes_on_the_results": {"notes": ["The highest energy at which Cs 5p holds most of the states is −8.12 eV, and the next band begins 4.50 eV above that.", "The remaining notes are on the crystal's structure and ground state.", "The ground state's moments on plutonium are the spins alone, without the orbital moments that spin–orbit coupling brings. The real moments on plutonium, and their order, may be quite different, or they may vanish.", "The magnetic order is undecided, since the lowest states are too close to rank with confidence. The spins lie 7.6 Å or more apart and hardly couple, so they would be paramagnetic at all but the lowest temperatures.", "The gap depends on the order: in r²SCAN+U and on the same k-points, another state, with opposed spins and no net moment, has a gap that is 0.05 eV wider.", "The electrons with a U may settle in several states, and this is the lowest that a search found in this cell."]}, "run_times": {"this_property": ["r²SCAN+U single point with density of states (15 atoms, 4×4×4 k-mesh, 9×9×9 k-mesh for the density of states, spin-polarised): 2.3 min on 16 vCPUs (Intel Xeon)."]}}